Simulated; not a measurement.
{"formula": "Rb3AuSn4", "space_group": "Pmmn", "property": "Bader charges", "method": {"name": "r²SCAN, with Bader's analysis of the density", "program": "our DFT code", "known_error": "In our tests on over 100 crystals, our DFT code's and VASP's mean charges of an element differed by 0.01 e in the median, and by about 0.3 e at most, in perchlorates, where our DFT code's match a calculation with all the electrons."}, "notes": ["A Bader charge is not an oxidation state: in a salt it's usually smaller, and in an alloy it also counts how the atoms share the space.", "Our own script averages the atoms' charges, and gives any maximum of the density on a bond between two like atoms of a non-metal or metalloid to those atoms.", "The values leave out spin–orbit coupling.", "The remaining notes are on the crystal's structure and ground state.", "In an intermetallic compound, boride, carbide or silicide of a transition metal, the gap in r²SCAN can be too wide as well as too narrow."], "structure": {"origin_choice": 2, "cell": {"a": 7.263, "b": 13.219, "c": 6.625}, "sites": [["Rb", "2a", 0.25, 0.25, 0.0577], ["Rb", "4e", 0.25, 0.0075, 0.669], ["Au", "2b", 0.25, 0.75, 0.8137], ["Sn", "4e", 0.25, 0.6328, 0.1658], ["Sn", "4f", 0.5358, 0.25, 0.5394]], "relaxed_in": "r²SCAN", "starting_structure": "a calculated one from the Materials Project"}, "values": {"mean_charges_e": {"Rb": 0.76, "Au": -0.89, "Sn": -0.35}, "mean_basin_volumes_Å3": {"Rb": 33.1, "Au": 34.3, "Sn": 45.8}}, "ground_state": {"method": "r²SCAN", "program": "our DFT code", "energy_above_hull_meV_per_atom": 0, "magnetic_order": "none"}, "run_times": {"this_property": ["Our DFT code, r²SCAN single point with Bader charges (16 atoms, 64 k-points): 67 s on 4 vCPUs (AMD EPYC)."]}}